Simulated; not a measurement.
{"formula": "CsAl(NH2)4", "space_group": "P4/n", "property": "refractive index and optical absorption", "method": {"name": "r²SCAN+rVV10 by independent particles, moved to HSE06's gap, without excitons, local fields, phonons or spin–orbit coupling", "program": "dft", "known_error": "In our tests on 54 crystals with direct gaps over 1.2 eV, it missed the refractive index measured below the gap by 3% on average, while Abbe numbers were about a quarter too high, and absorption near the edge was often only half the measured."}, "notes": ["The remaining notes are on the crystal's structure and ground state.", "The gap in r²SCAN+rVV10 is typically 20 to 30% too narrow, by our tests."], "caution": "The crystal's structure or ground state is in some doubt; see the notes after the results.", "values": {"refractive_index_at_long_wavelengths": 1.66, "electronic_permittivity": 2.76, "refractive_index_at_589_nm": 1.68, "refractive_index_at_589_nm_by_polarisation": {"across c": 1.69, "along c": 1.66}, "birefringence_at_long_wavelengths": 0.023, "birefringence_at_589_nm": 0.027, "abbe_number": 44, "onset_of_direct_absorption_at_1_per_μm_eV": 5.49, "onset_above_band_gap_eV": 0.55, "onset_of_direct_absorption_at_10_per_μm_eV": 6.28, "direct_absorption_at_589_nm_per_μm": 0, "efficiency_of_an_ideal_solar_cell_0.5_μm_thick_by_direct_absorption_percent": 0.0}, "structure": {"origin_choice": 2, "cell": {"a": 7.389, "c": 5.212}, "sites": [["Cs", "2c", 0.25, 0.25, 0.2491], ["Al", "2a", 0.25, 0.75, 0], ["N", "8g", 0.0762, 0.6698, 0.2283], ["H", "8g", 0.0345, 0.4095, 0.7959], ["H", "8g", 0.0702, 0.7283, 0.404]], "relaxed_in": "r²SCAN+rVV10", "starting_structure": "a measured one from the Crystallography Open Database"}, "ground_state": {"method": "r²SCAN+rVV10", "program": "dft", "energy_above_hull_meV_per_atom": 0, "magnetic_order": "none"}, "notes_on_the_results": {"notes": ["Every transition is moved up by 0.95 eV, which makes the least direct gap 4.99 eV, as in HSE06. The band gap in HSE06 is 4.94 eV, and without phonons nothing is absorbed between the two.", "The transition across r²SCAN+rVV10's least direct gap, at Γ, is forbidden or nearly so: its Kane energy 2|p|²/m is under 0.01 eV. The first transition at that point whose mean Kane energy is 1 eV or more lies 0.50 eV higher.", "Direct absorption that is under 1 per μm, but can still matter in a thick piece, begins at the least direct gap of 4.99 eV.", "Some polarisation reaches 1 per μm at 5.47 eV, and at 5.71 eV all of them do, a spread of 0.24 eV. By axis, it is first reached at 5.47 eV across c and 5.71 eV along c.", "Up to 12 eV, the mean ε₂, smoothed by 0.1 eV, has peaks of 3.1 at 7.5 eV and 2.6 at 10.5 eV.", "The onsets share the error of HSE06's gap. In our tests on crystals other than halides to which it gave 4 to 6 eV, HSE06 missed 14 measured band gaps by 0.4 eV on average, nearly always too narrow, and 28 edges of absorption by as much, either way.", "The remaining notes are on the crystal's structure and ground state.", "Its volume ends 7% smaller than in the measured structure from which it began, which is beyond the usual error."]}, "run_times": {"this_property": ["HSE06 single point with band energies (28 atoms, 16 k-points, bands at 2 k-points): 15 s on 16 vCPUs (AMD EPYC).", "r²SCAN+rVV10 single point with independent-particle optics, 2 runs (28 atoms, 54 k-points): 16 s (1 k-point for the optics, 43 empty bands) and 2.2 min (69 empty bands, k·p interpolation between the k-points) on 4 vCPUs (AMD EPYC).", "Together these used 14 vCPU-minutes."]}}